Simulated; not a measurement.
{"material": "amorphous Ta₅₉Sc₂₃Ti₁₃La₅ oxide", "nominal_atomic_percent": {"La": 1.58, "O": 68.3, "Sc": 7.29, "Ta": 18.7, "Ti": 4.12}, "how_its_cells_were_made": "The learned potential PET-MAD-S 1.6 cooled 6 melts of about 100 atoms (starting temperature 3900 to 4400 K) at 87 to 96 K/ps, with its pressure corrected to DFT's, to 45% of their starting temperature, and then to 300 K in a few ps. VASP, in r²SCAN+rVV10 without spin, then relaxed each glass's atoms and volume at 0 K. Springs kept the hot anions from pairing. So fast a quench leaves more disorder than a real glass has, and the composition may really crystallise or unmix.", "cell": "Number 1 of 6. One cell's values scatter about the glass's.", "atoms_in_the_cell": {"La": 2, "O": 69, "Sc": 7, "Ta": 19, "Ti": 4}, "structure": {"method": "A learned potential's quench, last relaxed in r²SCAN+rVV10 by our DFT code.", "cubic_cell_side_angstrom": 11.002, "positions_angstrom": {"La": [[1.02, 4.52, 9.48], [3.19, 6.86, 3.57]], "O": [[5.46, 5.65, 8.05], [3.76, 10.4, 7.83], [0.95, 2.64, 8.05], [6.8, 5.06, 10.87], [8.39, 6.82, 0.5], [7.44, 4.39, 6.85], [5.09, 7.69, 4.39], [10.76, 8.51, 10.99], [1.09, 9.87, 8.53], [4.51, 7.74, 1.53], [9.68, 3.44, 7.09], [1.21, 6.84, 4.72], [2.26, 7.92, 7.0], [2.32, 6.89, 9.58], [7.19, 8.12, 2.34], [10.12, 5.7, 9.99], [0.03, 9.12, 6.02], [4.83, 2.96, 0.18], [10.52, 0.71, 7.21], [9.95, 9.52, 2.59], [5.45, 0.2, 10.69], [7.38, 1.98, 0.68], [7.48, 1.62, 6.6], [1.24, 5.61, 7.37], [1.77, 3.3, 5.66], [2.6, 1.09, 9.61], [8.32, 10.53, 0.63], [7.77, 6.96, 8.86], [6.86, 7.45, 6.27], [7.99, 3.22, 4.51], [1.69, 10.41, 3.9], [7.9, 0.83, 9.33], [9.8, 6.24, 6.01], [10.42, 7.72, 8.18], [6.34, 10.92, 2.26], [10.42, 3.72, 4.75], [7.71, 5.75, 4.39], [8.79, 9.33, 9.44], [10.73, 1.21, 4.78], [1.52, 10.85, 1.23], [5.61, 10.82, 5.51], [1.32, 2.32, 2.81], [4.4, 2.55, 6.63], [3.79, 5.02, 6.16], [5.72, 2.76, 2.73], [1.85, 0.63, 6.47], [3.1, 9.12, 10.48], [8.38, 10.02, 6.67], [3.8, 0.9, 1.77], [6.42, 8.52, 10.81], [2.39, 5.72, 1.22], [7.57, 9.28, 4.38], [6.37, 9.46, 8.32], [3.45, 1.57, 4.36], [10.82, 4.54, 1.45], [4.43, 7.82, 8.26], [5.52, 4.07, 4.88], [6.08, 3.23, 8.65], [6.01, 5.75, 2.4], [9.94, 1.59, 1.6], [9.17, 3.08, 10.09], [10.71, 0.73, 9.99], [8.33, 0.55, 3.8], [2.96, 4.39, 3.35], [1.83, 8.1, 1.83], [8.31, 3.94, 2.17], [4.71, 6.2, 10.71], [1.91, 3.21, 0.26], [3.48, 4.44, 9.09]], "Sc": [[9.48, 2.31, 3.4], [3.38, 0.03, 0.01], [9.93, 9.72, 7.78], [8.91, 4.76, 0.39], [3.31, 6.12, 7.82], [4.01, 0.63, 6.25], [8.04, 2.59, 8.23]], "Ta": [[3.1, 7.25, 0.32], [3.46, 3.43, 4.9], [0.5, 7.08, 6.41], [7.94, 9.9, 2.54], [2.88, 8.96, 8.48], [1.04, 0.8, 8.68], [6.37, 6.89, 0.81], [9.11, 1.34, 10.98], [0.44, 9.3, 1.48], [5.16, 4.3, 10.0], [5.54, 4.14, 6.87], [1.52, 4.0, 1.8], [0.14, 2.49, 6.23], [5.73, 1.49, 1.32], [8.89, 4.66, 5.59], [7.44, 0.09, 5.54], [6.99, 10.15, 9.9], [9.36, 7.45, 9.79], [6.81, 4.23, 3.27]], "Ti": [[2.32, 0.85, 2.87], [6.32, 7.57, 7.92], [0.68, 10.7, 5.4], [6.8, 7.56, 4.38]]}}, "density": {"method": "The volume that VASP's r²SCAN+rVV10 gave after the learned potential's quench.", "known_error": "It was 4% from the measured density (root mean square) in 45 oxide glasses and dense films.", "g_per_cm3": 6.64}, "thermal_conductivity": {"method": "Calculated by the harmonic theory of Allen and Feldman, in r²SCAN+rVV10 without spin, by our plane-wave PAW DFT code. That relaxed the cell's atoms again at its volume, to 0.003 eV/Å, and found its force constants by perturbation theory, at 500 eV and Γ. They were interpolated to 4×4×4 wavevectors, with the long-ranged forces of the Born charges. A mode's diffusivity sums its couplings to the others by the heat flux, and we gave that sum's delta function a Gaussian's standard deviation of 1.1 meV, which is four spacings of the lower half of the modes. The modes have Bose–Einstein statistics, and the structure is frozen at every temperature. Anharmonicity, the long free paths of sound waves, any electrons' heat and a film's interfaces are left out.", "known_error": "It usually reads low, and it failed its check on films. For about 55 bulk oxide glasses at room temperature, it gave a median 0.8 of the measured value, and 0.65 to 1.1 for eight in ten. About a quarter of those were measured as diffusivities, which we multiplied by our own heat capacities. For 19 oxide and nitride films the median was 0.8 too, but that range was 0.5 to 1.6, and it predicted the changes between one laboratory's films no better than assuming none. In–Zn and In–Ga–Zn oxides read 0.45 to 0.75, and no oxide of Hf or Zr could be checked. Other temperatures are nearly unchecked, and the cold values can be much lower still, as Si₃N₄'s was at 100 K.", "at_300_k_w_per_m_k": 0.775, "along_x_y_and_z_at_300_k_w_per_m_k": [0.77, 0.759, 0.797], "by_temperature_w_per_m_k": {"100 K": 0.372, "150 K": 0.519, "200 K": 0.63, "250 K": 0.713, "300 K": 0.775, "400 K": 0.856, "500 K": 0.904, "600 K": 0.933}}, "dielectric_response": {"method": "Perturbation theory in r²SCAN+rVV10 by our DFT code, on a shifted 2×2×2 mesh, with the ions' part from the harmonic modes at Γ. One soft mode can dominate that part in a cell.", "known_error": "These weren't themselves checked against measurements. In 356 oxide cells both constants were a median 2% above those of a method in VASP, whose static constant erred by about 25% against measured oxides. That one was 1.6 to 1.8 times too high for five of nine films with much La or Zr, and only 0.4 to 0.6 of the four highest measured constants, those of Nb₂O₅, SrTa₂O₆, LaLuO₃ and a bismuth borate.", "electronic_dielectric_constant": 4.44, "static_dielectric_constant": 21.5, "mean_born_charges_e": {"La": 4.67, "O": -2.53, "Sc": 4.03, "Ta": 6.17, "Ti": 4.88}}, "run_times": ["r²SCAN+rVV10 relaxation, perturbation theory with a field and Allen–Feldman sums in our DFT code (101 atoms): 635 s on 16 vCPUs (AMD EPYC)."]}